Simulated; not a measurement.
{"formula": "Bi6VO8(PO4)2", "space_group": "C2", "property": "altermagnetism and spin splitting", "method": {"name": "r²SCAN+U (U = 1 eV on V)", "program": "dft", "known_error": "Its classing of a given order agreed with a second analysis for all 137 antiferromagnets in our tests, so it is as sure as the calculated order and structure."}, "notes": ["The values leave out spin–orbit coupling.", "The remaining notes are on the crystal's structure and ground state.", "r²SCAN+U can choose the wrong magnetic order, or give one to a crystal that really has none.", "A U can give moments to a compound with one d electron that really has none, as it does the metal SrVO₃, and VO₂, whose ions really pair."], "structure": {"cell": {"a": 15.121, "b": 5.393, "c": 11.253, "beta": 132.34}, "sites": [["Bi", "4c", 0.0102, 0, 0.3451], ["Bi", "4c", 0.1661, 0.4983, 0.6736], ["Bi", "4c", 0.1751, 0.5358, 0.0138], ["V", "2a", 0, 0.9753, 0], ["P", "4c", 0.1289, 0.4609, 0.2722], ["O", "2b", 0, 0.2413, 0.5], ["O", "2b", 0, 0.7492, 0.5], ["O", "4c", 0.0508, 0.6893, 0.1688], ["O", "4c", 0.0601, 0.2235, 0.167], ["O", "4c", 0.136, 0.4404, 0.4134], ["O", "4c", 0.1398, 0.9291, 0.0545], ["O", "4c", 0.1501, 0.2359, 0.8211], ["O", "4c", 0.1524, 0.7392, 0.8252], ["O", "4c", 0.2497, 0.4742, 0.3164]], "relaxed_in": "r²SCAN+U (U = 1 eV on V)", "starting_structure": "a guess, made by putting other elements into another crystal's structure, and relaxing or resizing it with learned potentials"}, "values": {"is_altermagnet": false, "largest_spin_moment_within_a_sphere_μB": 0.8}, "ground_state": {"method": "r²SCAN+U", "program": "dft", "energy_above_hull_meV_per_atom": 0, "magnetic_order": "antiferromagnetic"}, "notes_on_the_results": {"notes": ["In the calculated order, spins are opposed in all of the V–V pairs at 5.39 Å. The real crystal's pattern can be another.", "It isn't an altermagnet, since a translation takes one spin's atoms to the other's, which makes the two spins' bands the same at every k-point. None of the orders that were searched is one."]}}